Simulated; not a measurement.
{"formula": "CuF2", "space_group": "P2_1/c", "property": "relaxed structure and ground state", "method": {"name": "r²SCAN", "program": "ABINIT 10.8.3", "in_general": "The crystal is relaxed with density functional theory in ABINIT, a plane-wave PAW code, using r²SCAN, a meta-GGA functional, with spin. DFT starts from a learned potential's guess (PET-MAD or PET-OMat) where that lies near the starting structure, and from the starting structure too where the guess goes far. A few collinear magnetic orders are tried wherever a moment survives, and the relaxation keeps the starting symmetry unless such an order lowers it. All this is at 0 K, for perfectly ordered crystals, without zero-point energy, spin–orbit coupling, a Hubbard U or long-range dispersion forces. ABINIT's PAW files are the JTH set, which was made with PBE.", "caveats": ["With this program's PAW files, the formation energies of some oxides, nitrides and fluorides lay 0.04 to 0.07 eV per atom from another program's in tests."]}, "structure": {"cell": {"a": 3.327, "b": 4.548, "c": 5.317, "beta": 120.61}, "sites": [["Cu", "2a", 0, 0, 0], ["F", "4e", 0.2474, 0.1959, 0.7875]], "relaxed_in": "r²SCAN", "starting_structure": "a measured one from the Crystallography Open Database", "before_relaxation": {"space_group": "P2_1/c", "cell": {"a": 3.309, "b": 4.569, "c": 5.362, "beta": 121.11}, "sites": [["Cu", "2a", 0, 0, 0], ["F", "4e", 0.2558, 0.2032, 0.7951]]}}, "values": {"volume_Å3_per_atom": 11.54, "density_g_per_cm3": 4.87, "formation_energy_eV_per_atom": -1.823, "band_gap_eV": 1.33, "least_direct_gap_eV": 1.52, "magnetic_order": "antiferromagnetic", "net_spin_moment_μB_per_formula_unit": 0.0, "largest_atomic_spin_moment_μB": 0.74}, "measured": ["Measured at an unlisted temperature: a = 3.309 Å, b = 4.569 Å, c = 5.362 Å and β = 121.11° (Fischer et al., Journal of Physics and Chemistry of Solids 35, 1683, 1974; COD 1533167). The relaxed volume is 0.2% smaller. In the measured cell, the relaxed fractional coordinates put every atom within 0.05 Å of its measured place."], "notes_on_the_results": {"notes": ["Relaxed CuF₂: space group P2_1/c, 6 atoms in the primitive cell, 11.54 Å³ per atom, 4.87 g/cm³", "Neighbours: Cu has 6 F (2 at 1.91, 2 at 1.92 and 2 at 2.34 Å) [CuF₆ octahedron, uneven bonds, angles 78 to 102°]. F has 3 Cu (1 at 1.91, 1 at 1.92 and 1 at 2.34 Å, the nearest two 132° apart). The shortest Cu–Cu distance is 3.33 Å.", "The strongest bonds, judged by their lengths, form a three-dimensional network, which would be layers without the Cu–F bonds of 2.34 Å or more.", "Formation energy: −1.823 eV per atom, from fcc Cu (space group Fm-3m) and F₂ molecules.", "Magnetism: antiferromagnetic, with no net moment. Spins are opposed in all of the Cu–Cu pairs at 3.33 Å and in all at 3.50 Å. The spins form alternating (1 0 −2) layers, 2.5 Å apart. The moments within atomic spheres, whose radii are about 0.4 of each atom's shortest bond and so grow with it, are Cu ±0.74 μB.", "This is the lowest state found from 11 collinear starts. On the structure relaxed from parallel spins, rougher runs with fewer k-points give the states these energies in meV per Cu, by the share of Cu–Cu pairs that are opposed: this order (all at 3.33 Å, all at 3.49 Å and none at 4.51 Å), −24; none at 3.33 Å, all at 3.49 Å and none at 4.51 Å, −17.7; none at 3.33 Å, half at 3.49 Å and all at 4.51 Å, −11.7; none at 3.33 Å, half at 3.49 Å and none at 4.51 Å, −11.2; parallel, 0. With each relaxed and with the full k-points, this state lies 25 meV per Cu below parallel spins. The list leaves out further states, from −7.3 up.", "Band gap (r²SCAN): 1.33 eV, indirect. The least direct gap is 1.52 eV. That is in the zone of the magnetic cell, which is twice as large as the crystal's primitive cell and folds its bands."]}, "run_times": {"this_calculation": ["ABINIT, r²SCAN single point, 19 runs: from 39 s (6 atoms, 126 k-points, light settings) to 9.7 min (12 atoms, 150 k-points, spin-polarised) on 16 vCPUs (AMD EPYC), summing to 68 min.", "The learned potential PET-OMat, finite-difference Hessian to precondition DFT's relaxation, 2 runs: 9 s (12 atoms) and 13 s (6 atoms) on 4 vCPUs (AMD EPYC).", "ABINIT, r²SCAN relaxation, 2 runs (spin-polarised): 10 min (6 atoms, 126 k-points, 5 steps) and 15 min (12 atoms, 36 k-points, 4 steps) on 16 vCPUs (AMD EPYC).", "ABINIT, r²SCAN single point with band energies (12 atoms, 150 k-points, bands at 168 k-points, spin-polarised): 8.9 min on 16 vCPUs (Intel Xeon).", "Together these used 27 vCPU-hours."]}}